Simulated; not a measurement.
{"formula": "TlPaGeO5", "space_group": "C2/c", "property": "Bader charges", "method": {"name": "r²SCAN, with Bader's analysis of the density", "program": "our DFT code", "known_error": "In our tests on over 100 crystals, our DFT code's and VASP's mean charges of an element differed by 0.01 e in the median, and by about 0.3 e at most, in perchlorates, where our DFT code's match a calculation with all the electrons."}, "notes": ["Sites are numbered by element in the order of the structure's list, and are given only where an element's atoms differ by 0.05 e or more.", "A Bader charge is not an oxidation state: in a salt it's usually smaller, and in an alloy it also counts how the atoms share the space.", "Our own script averages the atoms' charges, and gives any maximum of the density on a bond between two like atoms of a non-metal or metalloid to those atoms.", "The values leave out spin–orbit coupling.", "The remaining notes are on the crystal's structure and ground state.", "Few compounds of Pa have been made, so a missing competing phase is likelier than usual.", "Where empty 5f levels set the gap, that in r²SCAN can be far narrower than a hybrid functional's, and we haven't tested it against measurement.", "With spin–orbit coupling a gap in r²SCAN is usually too narrow, so it needn't be nearer the real one than the gap without."], "structure": {"cell": {"a": 7.478, "b": 9.871, "c": 8.106, "beta": 115.86}, "sites": [["Tl", "4e", 0, 0.3319, 0.25], ["Pa", "4a", 0, 0, 0], ["Ge", "4e", 0, 0.688, 0.25], ["O", "4e", 0, 0.0617, 0.25], ["O", "8f", 0.0809, 0.2063, 0.6195], ["O", "8f", 0.1956, 0.4187, 0.8919]], "relaxed_in": "r²SCAN", "starting_structure": "a calculated one from the Alexandria database"}, "values": {"mean_charges_e": {"Tl": 0.78, "Pa": 3.05, "Ge": 2.47, "O": -1.26}, "charges_of_unlike_sites_e": {"O1": -1.19, "O2": -1.28, "O3": -1.28}, "mean_basin_volumes_Å3": {"Tl": 28.8, "Pa": 15.9, "Ge": 8.3, "O": 16.3}}, "ground_state": {"method": "r²SCAN", "program": "our DFT code", "energy_above_hull_meV_per_atom": 25, "magnetic_order": "none"}, "run_times": {"this_property": ["Our DFT code, r²SCAN single point with Bader charges (16 atoms, 180 k-points): 23 s on 16 vCPUs (Intel Xeon)."]}}